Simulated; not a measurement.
{"formula": "Ni4TiS4", "space_group": "I-42m", "property": "altermagnetism and spin splitting", "method": {"name": "r²SCAN", "program": "dft", "known_error": "Its classing of a given order agreed with a second analysis for all 137 antiferromagnets in our tests, so it is as sure as the calculated order and structure."}, "caution": "The crystal's structure or ground state is in some doubt; see the notes after the results.", "values": {"is_altermagnet": false, "largest_spin_moment_within_a_sphere_μB": 0.34}, "structure": {"cell": {"a": 5.21, "c": 10.286}, "sites": [["Ni", "4c", 0, 0.5, 0], ["Ni", "4e", 0, 0, 0.2549], ["Ti", "2a", 0, 0, 0], ["S", "8i", 0.2454, 0.2454, 0.372]], "relaxed_in": "r²SCAN", "starting_structure": "a calculated one from the Alexandria database"}, "ground_state": {"method": "r²SCAN", "program": "dft", "energy_above_hull_meV_per_atom": 131, "magnetic_order": "antiferromagnetic", "kind_of_order_is_decided_in_this_method": false}, "notes_on_the_results": {"notes": ["In the calculated order, spins are parallel out to 3.63 Å, and opposed in all of the Ni2–Ni2 pairs at 3.69 Å and in all of the Ni1–Ni2 pairs at 3.70 Å. An element's sites are numbered as they come in the structure. The real crystal's pattern can be another.", "It isn't an altermagnet, since a translation takes one spin's atoms to the other's, which makes the two spins' bands the same at every k-point. None of the orders that were searched is one.", "The remaining notes are on the crystal's structure and ground state.", "The magnetic order is undecided, since the lowest states are too close to rank with confidence. DFT often gives a metal weak moments that the real one lacks, so this one's may not be real."]}}